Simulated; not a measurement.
{"material": "GdSi₂ on ZnO(0001)", "family": "contacts to zinc oxide and gallium oxide", "design": {"semiconductor": "ZnO", "face": "(0001)", "contact": "GdSi2"}, "name": "GdSi₂ on ZnO(0001)", "semiconductor": "ZnO", "semiconductor_face": "(0001)", "contact": "GdSi2", "contact_structure": "ThSi₂ type", "contact_space_group": "I4_1/amd", "spin": "none, so any magnetic order is left out", "terminating_element": null, "segregated_element": null, "method": "Periodic cells of alternating semiconductor and contact, each with two interfaces and its own orientation of the contact, which takes the strain. The learned potential PET-MAD chose each cell's endings and arrangement. Our DFT code then relaxed all but the semiconductor's middle in r²SCAN (PAW, 480 eV). A barrier joins r²SCAN's Fermi level to the bulk's HSE06 band edges through the electrostatic potential in that middle, with spin–orbit coupling in the valence edge. It is the named face's, and the interface energy is the mean of that face's and the opposite one's. The interface energy is against the bulk semiconductor and the strained contact, whose strain energy is the learned potential's, at the chemical potentials given, which are in the middle of any range that is left free, and against the pure element for any added atoms. That with no reservoir has each cell at the potentials that favour it least, of those that the two crystals allow. A relaxation has settled once its forces are under 0.12 eV/Å and the next step promises under 0.03 eV, or once they are under 0.35 eV/Å and two steps have gained under 0.03 eV.", "check_against_measurements": {"summary": "This method failed its comparison with measurements on such contacts. Against published electron barriers of 28 contacts on ZnO and β-Ga₂O₃, it was 0.57 eV off (root mean square), and 0.28 eV too low on average. The difference between two contacts was 0.75 eV off, which is worse than the 0.25 eV of predicting none, as it makes barriers vary with the metal far more than measured ones do. Compounds and interface energies are unchecked. That comparison came before the search was made to favour stoichiometric faces, and a rerun of most of its cases was still worse than predicting none. The calculated gaps of ZnO and β-Ga₂O₃ are only 2.50 and 4.19 eV, against a measured 3.35 (as quoted in Allen's thesis, University of Canterbury, 2008) and 4.88 (as quoted by Mock et al., Physical Review B 96, 245205, 2017), so hole barriers are probably too low. So these values are this method's, and aren't known to be a real contact's.", "properties": {}}, "known_limit": "Where our DFT code holds a lanthanide's 4f shell in the core, it uses pslibrary's PAW files with an added f projector. That projector was set by agreement with VASP, so a repeat in VASP isn't wholly independent.", "notes": ["on this polar face the barrier is rough, as the potential's slope in the semiconductor's middle is followed in a straight line to the face", "the 4f electrons of Gd are held in the core, as for a trivalent atom", "every interface is clean and at 0 K; the search lets the outer 3 to 4 Å of each crystal mix, which for a reactive metal can take up most or all of the contact, as that may be only 11 Å thick", "the search is short and can miss the lowest arrangement, and the barriers have no image lowering or band bending", "the k-mesh is shifted to leave out the zone's centre, so states at a band's very edge aren't sampled; a negative barrier means that the Fermi level lies in the band, and its size is rough", "VASP supplied the band edges' small steps from the k-mesh to the true extrema, and the spin–orbit shift", "the learned potential was given Y in place of Gd", "in choosing the cells, any more or less O than a stoichiometric face has was priced at whichever end of the semiconductor's range of chemical potentials favours it least", "the search could add or remove outer atoms, so the element that meets the contact needn't be the one that usually ends this face"], "caution": "Some of these results are doubtful; see the notes after them.", "electron_barrier_eV": -0.98, "hole_barrier_eV": 3.48, "hse06_band_gap_eV": 2.5, "interface_energy_J_per_m2": -3.95, "interface_energy_with_no_reservoir_J_per_m2": -1.28, "values_are": "means over the cells", "cells_without_a_result": 0, "barrier_standard_error_eV": 0.27, "barrier_standard_error_is": "from the 0.27 eV by which such a contact's cells usually scatter", "chemical_potentials_against_the_elements_eV": {"Zn": -1.64, "O": -1.64, "Gd": -0.92, "Si": -0.46}, "cells": [{"contact_face": "(001)", "contact_strains_percent": [-2.3, -5.9], "area_angstrom2": 45.4, "formula": "Gd17O51Si26Zn44", "electron_barrier_eV": -0.98, "hole_barrier_eV": 3.48, "interface_energy_J_per_m2": -3.95, "rough_electron_barrier_at_the_opposite_face_eV": -0.12, "depth_of_the_deepest_atom_whose_bonding_differs_from_the_bulks_angstrom": 5.4, "k_mesh": [6, 4, 1], "largest_force_eV_per_angstrom": 0.078, "relaxation_settled": true, "thickest_mixed_layer_angstrom": 1.3, "contact_atoms": 43, "contact_atoms_over_3.6_angstrom_from_the_semiconductors": 27, "structure_from_the_learned_potential": {"lattice_angstrom": [[0.0, 5.61, 0.0], [-8.097, -2.805, 0.0], [0.593, 0.909, 43.163]], "species": ["Si", "Si", "Si", "Si", "Si", "Si", "Gd", "Gd", "Gd", "O", "O", "O", "O", "O", "Zn", "Gd", "Zn", "Zn", "Zn", "O", "O", "O", "O", "O", "Zn", "Zn", "Zn", "Zn", "Zn", "O", "O", "O", "O", "O", "Zn", "Zn", "Zn", "Zn", "Zn", "O", "O", "O", "O", "O", "Zn", "Zn", "Zn", "Zn", "Zn", "O", "O", "O", "O", "O", "Zn", "Zn", "Zn", "Zn", "Zn", "O", "O", "O", "O", "O", "Zn", "Zn", "Zn", "Zn", "Zn", "O", "O", "O", "O", "O", "Zn", "Zn", "Zn", "Zn", "Zn", "Zn", "Zn", "Zn", "O", "O", "Zn", "O", "Zn", "O", "O", "Zn", "O", "Zn", "O", "Zn", "Zn", "O", "Zn", "O", "O", "Gd", "Si", "Si", "O", "O", "O", "O", "O", "O", "Gd", "Gd", "Gd", "Si", "Si", "Si", "Si", "Si", "Si", "Gd", "Gd", "Gd", "Si", "Si", "Si", "Si", "Si", "Si", "Gd", "Gd", "Gd", "Si", "Si", "Si", "Si", "Si", "Si", "Gd", "Gd", "Gd"], "cartesian_positions_angstrom": [[-2.784, 2.643, -15.377], [-0.095, 5.549, -15.33], [-5.448, -0.053, -15.341], [-4.176, 3.986, -14.149], [-6.788, 1.413, -14.051], [-1.452, 1.326, -13.971], [-6.812, -1.36, -12.918], [-1.484, 4.113, -12.869], [-4.085, 1.006, -12.653], [-5.662, -0.085, -11.498], [-2.979, -0.605, -11.431], [-7.46, -2.19, -11.075], [-0.503, 3.633, -10.918], [-4.496, 2.385, -10.871], [-4.556, -1.293, -10.371], [-6.588, 1.605, -10.37], [-0.574, 1.81, -10.114], [-1.606, -0.462, -10.01], [-2.924, 1.749, -9.892], [-4.82, -0.956, -8.403], [-6.488, 1.849, -8.192], [-8.056, -0.905, -8.182], [-1.626, 4.67, -8.117], [-3.281, 1.886, -7.984], [-6.417, -0.049, -7.546], [-4.906, 2.847, -7.507], [-8.088, -2.772, -7.492], [-3.284, -0.036, -7.487], [-1.582, 2.805, -7.462], [-6.457, -0.005, -5.591], [-3.252, -0.009, -5.54], [-4.879, 2.819, -5.553], [0.005, 0.004, -5.543], [-1.609, 2.807, -5.51], [0.018, 1.875, -4.897], [-4.863, -0.939, -4.882], [-6.48, 1.856, -4.901], [-1.621, 4.683, -4.895], [-3.25, 1.874, -4.912], [0.0, 1.87, -2.929], [-4.858, -0.935, -2.929], [-6.478, 1.87, -2.929], [-1.619, 4.675, -2.929], [-3.239, 1.87, -2.929], [-6.478, 0.0, -2.296], [-3.239, 0.0, -2.296], [-4.858, 2.805, -2.296], [0.0, 0.0, -2.296], [-1.619, 2.805, -2.296], [-6.478, 0.0, -0.316], [-3.239, 0.0, -0.316], [-4.858, 2.805, -0.316], [0.0, 0.0, -0.316], [-1.619, 2.805, -0.316], [0.0, 1.87, 0.316], [-4.858, -0.935, 0.316], [-6.478, 1.87, 0.316], [-1.619, 4.675, 0.316], [-3.239, 1.87, 0.316], [0.0, 1.87, 2.296], [-4.858, -0.935, 2.296], [-6.478, 1.87, 2.296], [-1.619, 4.675, 2.296], [-3.239, 1.87, 2.296], [-6.478, 0.0, 2.929], [-3.239, 0.0, 2.929], [-4.858, 2.805, 2.929], [0.0, 0.0, 2.929], [-1.619, 2.805, 2.929], [-6.499, 0.041, 4.903], [-3.236, -0.011, 4.885], [-4.871, 2.862, 4.935], [0.004, -0.012, 4.982], [-1.621, 2.768, 5.03], [0.052, 1.853, 5.468], [-4.878, -0.887, 5.744], [-6.44, 1.89, 5.593], [-1.636, 4.684, 5.526], [-3.305, 1.854, 5.321], [-1.734, 2.651, 7.868], [-6.176, -0.184, 7.779], [-3.595, -0.178, 7.8], [-6.439, 1.814, 7.606], [-8.054, -0.991, 8.04], [-8.152, 2.537, 8.137], [-1.773, 4.568, 7.556], [-4.998, 2.784, 8.552], [-3.273, 1.681, 8.472], [-4.883, -0.904, 9.164], [-8.215, -1.122, 10.098], [-0.245, 5.3, 10.152], [-1.895, 4.427, 10.593], [-5.114, 2.411, 10.571], [-3.406, 1.543, 10.564], [-5.279, -1.222, 11.03], [-1.745, 2.525, 11.012], [-6.796, 1.734, 11.303], [-7.015, -0.35, 11.435], [-3.365, -0.285, 11.666], [-0.657, 2.5, 13.034], [-3.155, -0.232, 13.332], [-6.654, 2.43, 13.509], [-2.2, 1.039, 13.786], [-2.317, 4.033, 13.831], [-4.547, 0.202, 14.035], [-7.646, -1.948, 14.114], [-5.239, 3.044, 14.114], [-7.358, 1.068, 14.288], [-3.597, 2.176, 15.257], [-6.118, -0.67, 15.38], [-0.814, 5.111, 15.639], [-0.881, 2.279, 16.75], [-3.508, -0.611, 16.823], [-6.166, 2.157, 16.874], [-2.204, 0.866, 18.062], [-7.562, 0.776, 18.077], [-4.847, 3.598, 18.101], [-2.169, 3.64, 19.279], [-7.573, -2.004, 19.237], [-4.865, 0.787, 19.301], [-2.153, 0.822, 20.441], [-7.576, 0.804, 20.451], [-4.877, 3.598, 20.469], [-3.514, 2.199, 21.745], [-0.818, 5.02, 21.744], [-6.231, -0.603, 21.743], [-3.524, -0.603, 22.93], [-0.823, 2.212, 22.945], [-6.219, 2.207, 22.945], [-3.517, 2.197, 24.15], [-0.815, 5.017, 24.156], [-6.228, -0.589, 24.153], [-7.591, -1.972, 25.457], [-4.888, 0.827, 25.444], [-2.167, 3.605, 25.431], [-7.573, 0.834, 26.655], [-4.888, 3.636, 26.578], [-2.186, 0.788, 26.626]]}, "structure_relaxed_in_r2scan": {"lattice_angstrom": [[0.0, 5.61, 0.0], [-8.097, -2.805, 0.0], [0.619, 0.906, 43.371]], "species": ["Si", "Si", "Si", "Si", "Si", "Si", "Gd", "Gd", "Gd", "O", "O", "O", "O", "O", "Zn", "Gd", "Zn", "Zn", "Zn", "O", "O", "O", "O", "O", "Zn", "Zn", "Zn", "Zn", "Zn", "O", "O", "O", "O", "O", "Zn", "Zn", "Zn", "Zn", "Zn", "O", "O", "O", "O", "O", "Zn", "Zn", "Zn", "Zn", "Zn", "O", "O", "O", "O", "O", "Zn", "Zn", "Zn", "Zn", "Zn", "O", "O", "O", "O", "O", "Zn", "Zn", "Zn", "Zn", "Zn", "O", "O", "O", "O", "O", "Zn", "Zn", "Zn", "Zn", "Zn", "Zn", "Zn", "Zn", "O", "O", "Zn", "O", "Zn", "O", "O", "Zn", "O", "Zn", "O", "Zn", "Zn", "O", "Zn", "O", "O", "Gd", "Si", "Si", "O", "O", "O", "O", "O", "O", "Gd", "Gd", "Gd", "Si", "Si", "Si", "Si", "Si", "Si", "Gd", "Gd", "Gd", "Si", "Si", "Si", "Si", "Si", "Si", "Gd", "Gd", "Gd", "Si", "Si", "Si", "Si", "Si", "Si", "Gd", "Gd", "Gd"], "cartesian_positions_angstrom": [[-2.796, 2.656, -15.416], [-0.1, 5.526, -15.38], [-5.458, -0.052, -15.39], [-4.176, 4.001, -14.184], [-6.81, 1.384, -14.094], [-1.446, 1.318, -14.056], [-6.816, -1.384, -12.954], [-1.493, 4.128, -12.937], [-4.104, 1.068, -12.752], [-5.647, -0.092, -11.508], [-2.958, -0.547, -11.411], [-7.468, -2.187, -11.032], [-0.509, 3.633, -10.915], [-4.478, 2.407, -10.852], [-4.535, -1.271, -10.412], [-6.564, 1.582, -10.341], [-0.587, 1.825, -10.13], [-1.586, -0.488, -10.039], [-2.93, 1.752, -9.904], [-4.82, -0.952, -8.409], [-6.49, 1.839, -8.127], [-8.054, -0.911, -8.163], [-1.62, 4.674, -8.129], [-3.291, 1.876, -7.979], [-6.413, -0.06, -7.526], [-4.903, 2.859, -7.51], [-8.096, -2.773, -7.487], [-3.277, -0.039, -7.498], [-1.59, 2.796, -7.487], [-6.457, -0.011, -5.569], [-3.251, -0.014, -5.541], [-4.877, 2.821, -5.545], [-0.0, 0.002, -5.532], [-1.611, 2.804, -5.522], [0.012, 1.875, -4.897], [-4.858, -0.939, -4.876], [-6.479, 1.859, -4.904], [-1.622, 4.676, -4.896], [-3.248, 1.872, -4.917], [0.0, 1.87, -2.929], [-4.858, -0.935, -2.929], [-6.478, 1.87, -2.929], [-1.619, 4.675, -2.929], [-3.239, 1.87, -2.929], [-6.478, 0.0, -2.296], [-3.239, 0.0, -2.296], [-4.858, 2.805, -2.296], [0.0, 0.0, -2.296], [-1.619, 2.805, -2.296], [-6.478, 0.0, -0.316], [-3.239, 0.0, -0.316], [-4.858, 2.805, -0.316], [0.0, 0.0, -0.316], [-1.619, 2.805, -0.316], [0.0, 1.87, 0.316], [-4.858, -0.935, 0.316], [-6.478, 1.87, 0.316], [-1.619, 4.675, 0.316], [-3.239, 1.87, 0.316], [0.0, 1.87, 2.296], [-4.858, -0.935, 2.296], [-6.478, 1.87, 2.296], [-1.619, 4.675, 2.296], [-3.239, 1.87, 2.296], [-6.478, 0.0, 2.929], [-3.239, 0.0, 2.929], [-4.858, 2.805, 2.929], [0.0, 0.0, 2.929], [-1.619, 2.805, 2.929], [-6.501, 0.044, 4.896], [-3.237, -0.001, 4.884], [-4.864, 2.866, 4.938], [0.006, -0.003, 4.973], [-1.616, 2.8, 4.982], [0.037, 1.866, 5.459], [-4.879, -0.882, 5.73], [-6.44, 1.894, 5.6], [-1.638, 4.702, 5.552], [-3.284, 1.864, 5.329], [-1.767, 2.599, 7.797], [-6.21, -0.193, 7.771], [-3.613, -0.188, 7.801], [-6.462, 1.807, 7.612], [-8.063, -0.996, 8.054], [-8.183, 2.539, 8.139], [-1.797, 4.542, 7.582], [-5.032, 2.74, 8.597], [-3.301, 1.66, 8.489], [-4.928, -0.938, 9.123], [-8.193, -1.099, 10.079], [-0.23, 5.31, 10.145], [-1.868, 4.442, 10.592], [-5.084, 2.427, 10.603], [-3.373, 1.556, 10.564], [-5.261, -1.211, 11.026], [-1.72, 2.548, 10.97], [-6.787, 1.736, 11.294], [-6.983, -0.342, 11.402], [-3.352, -0.287, 11.633], [-0.644, 2.496, 13.035], [-3.149, -0.244, 13.308], [-6.658, 2.396, 13.511], [-2.221, 1.034, 13.769], [-2.284, 4.044, 13.778], [-4.558, 0.129, 13.996], [-7.64, -1.983, 14.1], [-5.229, 2.982, 14.068], [-7.344, 1.056, 14.303], [-3.609, 2.138, 15.314], [-6.106, -0.694, 15.425], [-0.818, 5.084, 15.656], [-0.878, 2.26, 16.768], [-3.494, -0.652, 16.864], [-6.172, 2.161, 16.918], [-2.206, 0.856, 18.084], [-7.567, 0.749, 18.097], [-4.85, 3.594, 18.15], [-2.165, 3.619, 19.319], [-7.563, -2.01, 19.333], [-4.871, 0.778, 19.356], [-2.159, 0.805, 20.516], [-7.569, 0.805, 20.536], [-4.875, 3.598, 20.562], [-3.506, 2.192, 21.82], [-0.821, 5.014, 21.828], [-6.226, -0.592, 21.838], [-3.518, -0.599, 23.062], [-0.815, 2.211, 23.086], [-6.22, 2.211, 23.097], [-3.518, 2.204, 24.298], [-0.812, 5.02, 24.303], [-6.221, -0.593, 24.307], [-7.572, -1.988, 25.583], [-4.876, 0.816, 25.573], [-2.166, 3.608, 25.56], [-7.568, 0.822, 26.78], [-4.874, 3.626, 26.723], [-2.173, 0.791, 26.752]]}}], "notes_on_the_results": {"notes": ["in cell 1 one or more of the contact's atoms have at least four O neighbours, as in their oxide, which the mixed layer's thickness can miss; the barrier is that of this reacted interface", "in cell 1 the two interfaces together hold much more O than the semiconductor's formula gives, as the search could add and remove atoms; a real contact with less O to draw on could have another barrier", "at electron barriers under 0.37 eV the Fermi level is inside r²SCAN's own conduction band, whose electrons may hold the barrier up", "a negative interface energy may mean that the two crystals gain by reacting, or may come from where a free chemical potential was put in its range. The barrier is that of the arrangements found, and another search could give a different one", "the search could add or remove atoms at the chemical potentials given, as if from a reservoir, and the interface energy includes what that gained; had the two crystals been their only source, with pure elements left over, the same cells would give −1.28 J/m², or less if those elements reacted in turn"]}, "run_times": ["structure search with the learned potential PET-MAD (138 atoms): 727 s on 16 vCPUs (AMD EPYC).", "r²SCAN relaxation in our DFT code (138 atoms): 1,435 s on 16 vCPUs (Intel Xeon).", "r²SCAN single point in our DFT code (138 atoms): 1,465 s on 16 vCPUs (Intel Xeon)."]}